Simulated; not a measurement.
{"material": "amorphous SiO₂/largely crystalline HfO₂ with an oxide layer of 50% P and 50% Yb, at 3.6×10¹⁴ cations/cm²", "family": "thinner and thicker dipole layers between amorphous silica and largely crystalline hafnia", "design": {"dopant": "P", "codopant": "Yb", "share": 50, "cations": 4}, "added_cations_1e14_per_cm2": {"P": 1.81, "Yb": 1.81}, "method": "Learned potentials made this structure. NEP89 quenched the two films, and PET-MAD relaxed them, and then, with every mass set to 25 u, melted the middle of the stack at 5000 K, held it at 3200 K for 4.5 ps, cooled it to 1400 K in 9 ps and then to 100 K, and relaxed it. r²SCAN in VASP at 420 eV (PAW, Γ point, dipole correction) then relaxed it for up to 12 steps, towards 0.12 eV/Å. Atoms tagged 0 stayed where the potentials put them, and those tagged 2 moved as one body. A threshold shift is the vacuum step of a blank, which is the same stack with a layer of HfO₂, less this stack's. The learned potential is poor for open 4f shells, so it melted Lu in place of Yb, and only the DFT relaxation tells the two apart. There Yb is trivalent, with its 4f electrons held in the core, so their levels are left out of the gap. In trials with P alone, at eight cations a cell, no chain of bonds joined the silica to the hafnia in 3 of 16 cells. The shift of such a cell is that of two separate faces with the oxide between them, and not of a bonded gate stack. Our DFT code has no PAW file of Eu, Gd or Yb with 4f in the core, so VASP calculated these cells. The undoped ones are our DFT code's. The blank's layer has as many cations as this one. What HSE06 adds to the blank is taken from a blank with eight. No cell was tested for whether bonds still join the silica to the hafnia.", "check_against_measurements": "At this dose the method failed its check. With La, Al and Y, mean shifts from the blank were 0.165 V off, where predicting no shift gives 0.166, though the three came out in the measured order. From the stack with no layer, which wasn't the check's zero, they were 0.05 V off. The measured values were interpolated or scaled from other doses, and the other elements and quantities are unchecked at this one. No measured shift was compared for P. No measured shift was compared for Yb.", "limits": "There is no silicon channel, gate metal or fixed charge, and the layer was put at the interface by hand. The potentials have no explicit long-range electrostatics. PET-MAD's energies favour large dipoles more than r²SCAN's do, so it probably exaggerates differences between layers. The slab's free faces can set its gap. The melt's height is fixed by an assumed volume for each oxide, which the added thickness mostly repeats.", "note": "This is one small glass. Its step scatters from glass to glass by 0.6 to 1.2 V, depending on the layer, so only the mean of many is a prediction. A state's shares are of its weight inside VASP's PAW spheres, and another division would give other shares.", "zero_of_the_shifts": "The blank only adds HfO₂ to HfO₂, which should shift nothing, yet its vacuum step lies 0.21 ± 0.05 V from that of the stack with no layer, for an unknown cause. So the zero of these shifts is unsure by about that much, and those from the blank were mostly more negative than the measured ones. This layer's mean shift is negative from the blank and positive from the stack with no layer, so the calculation doesn't show which way it moves a threshold.", "threshold_shift_of_all_cells_V": {"mean": -0.205, "standard_error": 0.078, "cells": 126, "mean_from_the_stack_with_no_layer": 0.014}, "r2SCAN": {"vacuum_step_hafnia_less_silica_eV": -1.538, "slab_gap_eV": 3.694, "highest_filled_state_shares": {"O": 0.92, "Si": 0.0, "Hf": 0.0, "Yb": 0.07, "P": 0.0}, "lowest_empty_state_shares": {"O": 0.23, "Si": 0.0, "Hf": 0.77, "Yb": 0.0, "P": 0.0}, "threshold_shift_V": -0.077, "largest_force_left_eV_per_angstrom": 0.089, "dopants": {"P": {"effective_coordination_number": 3.99, "oxygen_bond_angstrom": 1.528, "share_of_its_oxygens_on_Si": 0.25, "share_of_its_oxygens_on_Hf": 0.62}, "Yb": {"effective_coordination_number": 4.77, "oxygen_bond_angstrom": 2.167, "share_of_its_oxygens_on_Si": 0.88, "share_of_its_oxygens_on_Hf": 0.25}}, "Si_O_Si_bridges": 38, "oxygens_on_one_Si": 20, "O_O_bonds": 0}, "structure_from_the_learned_potentials": {"cell_angstrom": [10.5, 10.5, 28.0], "elements": "O O Si O O O O Si O O O Si O O O Si O Si Si O O O O O O O Si O Si Si O O O Si O O Si O Si O Si O O O O Si O O Si O Si O O O O Si O O Si O O Si Si O O Si Si O Si Si O O O O Hf O O O O O O O O O Hf Hf O Hf Hf O O Hf O Hf O O O Hf O Hf Hf O O O O O O Hf Hf O O O Hf Hf O O Hf O Hf O O Hf O O O Hf O O O O Hf Hf O Hf O O O Hf O O O O Hf Hf O O Yb Yb O O O P O O P O", "tags": "100010011000011001001011001001101010111110011001111100111000010011110011221211122212221211122112112121212221221112121211222212211112221121112121111111111111", "positions_angstrom": [[6.446, 9.044, 9.83], [10.329, 9.98, 5.414], [3.38, 1.358, 6.117], [6.757, 5.049, 8.311], [0.652, 9.532, 9.973], [6.169, 8.656, 5.614], [4.841, 9.188, 7.796], [4.425, 7.84, 14.598], [5.529, 4.709, 13.044], [3.032, 5.545, 5.189], [8.821, 7.913, 5.49], [7.364, 7.682, 6.157], [7.902, 3.769, 6.342], [8.605, 7.568, 10.206], [3.248, 1.742, 10.279], [0.332, 0.782, 6.232], [10.494, 8.426, 7.522], [4.275, 2.055, 9.056], [10.331, 9.633, 8.611], [9.469, 2.91, 8.338], [0.2, 6.211, 10.951], [4.723, 3.605, 8.938], [5.368, 5.839, 10.616], [5.572, 1.007, 9.142], [10.488, 4.592, 6.634], [1.016, 7.548, 5.223], [0.294, 4.636, 10.624], [3.54, 8.05, 5.851], [9.413, 3.357, 6.777], [4.775, 5.855, 12.161], [3.202, 5.5, 11.849], [0.295, 0.471, 7.836], [9.436, 3.821, 10.936], [10.304, 8.426, 5.892], [4.63, 7.191, 13.094], [1.853, 0.997, 5.796], [0.484, 9.817, 11.574], [10.256, 8.482, 12.14], [6.385, 8.571, 16.571], [10.182, 0.638, 12.013], [3.353, 0.438, 11.268], [9.912, 2.078, 5.91], [6.963, 6.157, 5.853], [6.796, 3.725, 10.613], [0.985, 4.602, 9.157], [3.625, 4.202, 5.955], [1.872, 6.428, 7.354], [4.98, 8.646, 17.374], [7.814, 8.509, 9.186], [4.044, 9.785, 10.35], [5.875, 4.599, 9.627], [2.046, 10.204, 11.973], [3.558, 1.579, 7.724], [3.666, 2.724, 5.265], [8.344, 0.066, 13.931], [5.218, 9.875, 9.233], [5.922, 7.678, 15.279], [4.324, 0.111, 5.65], [2.386, 6.914, 5.87], [5.187, 4.408, 6.322], [7.48, 7.823, 7.756], [0.413, 9.812, 15.686], [4.714, 9.126, 6.195], [2.556, 3.998, 7.178], [3.443, 2.13, 15.458], [8.694, 1.002, 12.656], [9.497, 7.146, 11.53], [4.003, 9.41, 14.559], [6.7, 4.818, 6.699], [1.29, 4.928, 7.59], [8.591, 6.282, 12.506], [8.743, 9.831, 8.924], [6.444, 5.653, 22.747], [1.194, 8.407, 20.986], [4.931, 3.623, 14.805], [1.186, 5.679, 20.795], [1.643, 9.77, 16.848], [3.309, 6.643, 18.622], [8.916, 3.109, 16.043], [4.698, 8.409, 20.975], [4.696, 0.434, 20.79], [6.444, 0.403, 22.742], [9.946, 5.245, 19.017], [2.941, 5.654, 22.741], [9.946, 9.527, 21.284], [8.192, 1.69, 22.379], [4.243, 1.79, 18.054], [8.193, 6.939, 22.377], [5.843, 1.63, 19.016], [4.574, 4.376, 16.647], [4.025, 1.018, 12.61], [4.694, 1.692, 22.373], [4.692, 3.158, 20.984], [1.392, 5.594, 18.604], [7.463, 1.523, 17.758], [9.944, 8.092, 22.811], [7.841, 5.107, 17.165], [8.158, 10.175, 18.089], [6.442, 8.094, 22.798], [8.192, 6.33, 18.654], [4.694, 6.944, 22.368], [1.106, 0.249, 14.556], [6.442, 2.844, 22.808], [6.492, 10.092, 19.19], [1.19, 3.155, 20.984], [9.941, 5.65, 22.747], [8.2, 8.404, 20.986], [3.035, 0.568, 14.255], [9.939, 4.274, 21.277], [9.94, 2.842, 22.804], [2.758, 9.567, 19.123], [1.314, 1.984, 17.982], [4.864, 5.226, 18.577], [2.94, 4.275, 21.277], [9.917, 9.764, 19.106], [2.947, 8.093, 22.798], [3.072, 8.281, 17.549], [9.947, 0.401, 22.756], [1.152, 0.184, 18.649], [6.3, 6.464, 18.941], [2.941, 2.843, 22.804], [2.947, 9.526, 21.273], [8.199, 0.428, 20.799], [4.695, 5.679, 20.791], [1.667, 4.717, 16.784], [1.192, 1.69, 22.376], [2.948, 0.402, 22.74], [6.993, 10.044, 16.261], [9.7, 5.483, 15.568], [1.115, 7.203, 17.468], [7.917, 1.37, 15.392], [6.444, 4.275, 21.278], [8.19, 3.15, 20.984], [1.191, 6.941, 22.375], [8.597, 2.453, 13.446], [7.77, 1.014, 11.361], [8.191, 5.678, 20.795], [2.826, 2.991, 17.253], [6.156, 2.166, 14.938], [2.975, 4.186, 19.075], [1.189, 0.432, 20.795], [0.264, 8.28, 15.181], [6.45, 9.527, 21.273], [0.982, 6.449, 15.534], [9.661, 0.057, 16.461], [6.151, 3.734, 19.183], [7.823, 4.342, 12.608], [8.234, 2.362, 9.874], [1.319, 3.988, 11.807], [7.404, 4.676, 14.786], [7.743, 8.082, 17.506], [2.249, 4.72, 12.799], [1.475, 5.683, 13.688], [3.079, 3.777, 13.642], [8.489, 4.561, 15.866], [3.191, 7.22, 15.542]]}, "structure_after_r2SCAN": {"cell_angstrom": [10.5, 10.5, 28.0], "elements": "O O Si O O O O Si O O O Si O O O Si O Si Si O O O O O O O Si O Si Si O O O Si O O Si O Si O Si O O O O Si O O Si O Si O O O O Si O O Si O O Si Si O O Si Si O Si Si O O O O Hf O O O O O O O O O Hf Hf O Hf Hf O O Hf O Hf O O O Hf O Hf Hf O O O O O O Hf Hf O O O Hf Hf O O Hf O Hf O O Hf O O O Hf O O O O Hf Hf O Hf O O O Hf O O O O Hf Hf O O Yb Yb O O O P O O P O", "tags": "100010011000011001001011001001101010111110011001111100111000010011110011221211122212221211122112112121212221221112121211222212211112221121112121111111111111", "positions_angstrom": [[6.46, 9.012, 9.834], [10.329, 9.98, 5.414], [3.38, 1.358, 6.117], [6.757, 5.049, 8.311], [0.694, 9.475, 9.941], [6.169, 8.656, 5.614], [4.841, 9.188, 7.796], [4.504, 7.577, 14.479], [5.549, 4.479, 12.984], [3.032, 5.545, 5.189], [8.821, 7.913, 5.49], [7.364, 7.682, 6.157], [7.902, 3.769, 6.342], [8.661, 7.533, 10.167], [3.279, 1.707, 10.29], [0.332, 0.782, 6.232], [10.494, 8.426, 7.522], [4.287, 2.046, 9.052], [10.331, 9.633, 8.611], [9.469, 2.91, 8.338], [0.19, 6.057, 10.965], [4.723, 3.605, 8.938], [5.463, 5.75, 10.599], [5.587, 0.986, 9.14], [10.488, 4.592, 6.634], [1.016, 7.548, 5.223], [0.277, 4.492, 10.582], [3.54, 8.05, 5.851], [9.413, 3.357, 6.777], [4.816, 5.637, 12.095], [3.273, 5.21, 11.726], [0.295, 0.471, 7.836], [9.426, 3.672, 10.901], [10.304, 8.426, 5.892], [4.634, 6.983, 12.967], [1.853, 0.997, 5.796], [0.524, 9.705, 11.548], [10.323, 8.351, 12.098], [6.509, 8.23, 16.404], [10.193, 0.52, 11.923], [3.394, 0.377, 11.232], [9.912, 2.078, 5.91], [6.963, 6.157, 5.853], [6.83, 3.58, 10.541], [0.984, 4.539, 9.13], [3.625, 4.202, 5.955], [1.872, 6.428, 7.354], [5.099, 8.269, 17.202], [7.831, 8.486, 9.191], [4.033, 9.727, 10.293], [5.927, 4.523, 9.606], [2.088, 10.139, 11.962], [3.558, 1.579, 7.724], [3.666, 2.724, 5.265], [8.418, -0.147, 13.85], [5.24, 9.845, 9.224], [6.029, 7.386, 15.086], [4.324, 0.111, 5.65], [2.386, 6.914, 5.87], [5.187, 4.408, 6.322], [7.48, 7.823, 7.756], [0.493, 9.426, 15.545], [4.714, 9.126, 6.195], [2.556, 3.998, 7.178], [3.454, 1.801, 15.299], [8.71, 0.839, 12.598], [9.506, 7.039, 11.5], [4.075, 9.145, 14.457], [6.7, 4.818, 6.699], [1.29, 4.928, 7.59], [8.549, 6.173, 12.43], [8.744, 9.837, 8.936], [6.576, 5.194, 22.523], [1.325, 7.948, 20.762], [4.929, 3.256, 14.638], [1.317, 5.221, 20.571], [1.787, 9.375, 16.646], [3.454, 6.23, 18.405], [8.948, 2.79, 15.972], [4.829, 7.95, 20.751], [4.828, -0.025, 20.566], [6.576, -0.056, 22.518], [10.079, 4.923, 18.799], [3.073, 5.196, 22.517], [10.078, 9.068, 21.06], [8.324, 1.231, 22.155], [4.342, 1.38, 17.85], [8.324, 6.48, 22.153], [5.911, 1.211, 18.841], [4.646, 3.999, 16.468], [4.124, 0.852, 12.582], [4.825, 1.233, 22.149], [4.824, 2.699, 20.76], [1.535, 5.224, 18.415], [7.555, 1.133, 17.614], [10.075, 7.633, 22.587], [7.947, 4.817, 17.038], [8.283, 9.794, 17.956], [6.573, 7.636, 22.574], [8.326, 6.011, 18.52], [4.825, 6.485, 22.144], [1.116, -0.107, 14.41], [6.573, 2.386, 22.584], [6.598, 9.676, 19.002], [1.321, 2.696, 20.76], [10.072, 5.191, 22.523], [8.331, 7.945, 20.762], [3.041, 0.239, 14.116], [10.07, 3.815, 21.053], [10.072, 2.384, 22.58], [2.86, 9.153, 18.931], [1.438, 1.569, 17.841], [5.006, 4.836, 18.386], [3.072, 3.816, 21.053], [10.045, 9.294, 18.936], [3.079, 7.635, 22.574], [3.2, 7.888, 17.371], [10.079, -0.057, 22.532], [1.248, -0.252, 18.432], [6.436, 6.067, 18.797], [3.073, 2.385, 22.58], [3.078, 9.068, 21.049], [8.331, -0.03, 20.575], [4.826, 5.22, 20.567], [1.767, 4.342, 16.616], [1.324, 1.232, 22.152], [3.08, -0.056, 22.516], [7.109, 9.708, 16.123], [9.81, 5.112, 15.426], [1.248, 6.841, 17.316], [7.928, 1.09, 15.328], [6.575, 3.817, 21.054], [8.322, 2.692, 20.76], [1.322, 6.482, 22.151], [8.612, 2.275, 13.38], [7.753, 0.847, 11.327], [8.323, 5.22, 20.571], [2.908, 2.61, 17.107], [6.193, 1.846, 14.837], [3.108, 3.782, 18.887], [1.321, -0.027, 20.571], [0.324, 7.897, 15.049], [6.582, 9.068, 21.049], [1.057, 6.09, 15.404], [9.805, -0.332, 16.412], [6.249, 3.312, 18.978], [7.88, 4.183, 12.534], [8.239, 2.167, 9.81], [1.332, 3.77, 11.688], [7.498, 4.402, 14.683], [7.856, 7.737, 17.343], [2.303, 4.447, 12.663], [1.568, 5.425, 13.559], [3.097, 3.471, 13.491], [8.571, 4.243, 15.749], [3.293, 6.907, 15.405]]}, "run_times": ["melt and quench of 2 cells with the learned potential PET-MAD, 64 runs (156 atoms): 1,892 to 5,159 s each on 4 vCPUs (AMD EPYC, Intel Xeon).", "r²SCAN relaxation in VASP, 128 runs (156 atoms): 728 to 9,802 s each on 16 vCPUs (AMD EPYC, Intel Xeon).", "HSE06 single point in VASP, 4 runs (156 atoms): 1,035 to 1,265 s each on 16 vCPUs (AMD EPYC, Intel Xeon)."]}